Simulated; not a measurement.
{"formula": "Bi3SbAs4", "space_group": "Pm-3m", "property": "Bader charges", "method": {"name": "r²SCAN+rVV10, with Bader's analysis of the density", "program": "our DFT code", "known_error": "In our tests on over 100 crystals, our DFT code's and VASP's mean charges of an element differed by 0.01 e in the median, and by about 0.3 e at most, in perchlorates, where our DFT code's match a calculation with all the electrons."}, "notes": ["Sites are numbered by element in the order of the structure's list, and are given only where an element's atoms differ by 0.05 e or more.", "A Bader charge is not an oxidation state: in a salt it's usually smaller, and in an alloy it also counts how the atoms share the space.", "Our own script averages the atoms' charges, and gives any maximum of the density on a bond between two like atoms of a non-metal or metalloid to those atoms.", "Electrons between the atoms, as in an electride, count as an atom's unless the density has a maximum there.", "The values leave out spin–orbit coupling."], "values": {"mean_charges_e": {"Bi": 0.7, "Sb": 0.47, "As": -0.64}, "charges_of_unlike_sites_e": {"As1": -0.69, "As2": -0.62}, "mean_basin_volumes_Å3": {"Bi": 25.7, "Sb": 26.0, "As": 26.1}}, "structure": {"cell": {"a": 5.92}, "sites": [["Bi", "3c", 0, 0.5, 0.5], ["Sb", "1a", 0, 0, 0], ["As", "1b", 0.5, 0.5, 0.5], ["As", "3d", 0.5, 0, 0]], "relaxed_in": "r²SCAN+rVV10", "starting_structure": "a calculated one from the Alexandria database"}, "ground_state": {"method": "r²SCAN+rVV10", "program": "our DFT code", "energy_above_hull_meV_per_atom": 65, "magnetic_order": "none"}, "run_times": {"this_property": ["Our DFT code, r²SCAN+rVV10 single point with Bader charges (8 atoms, 500 k-points): 15 s on 4 vCPUs (AMD EPYC)."]}}